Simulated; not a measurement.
{"formula": "Bi3(TeO6)(BO3)", "space_group": "P6_3", "property": "lattice thermal conductivity", "of": {"temperature_K": 300}, "method": {"name": "the phonons' Boltzmann equation with three-phonon, four-phonon and isotope scattering, and wave-like tunnelling between branches, on forces from r²SCAN", "program": "The DFT code, phono3py 4.13 and FourPhonon 1.3, with our own scripts for the force constants", "known_error": "In our test of r²SCAN near 300 K on 44 crystals that are bonded in three dimensions, it lay typically 13% above single crystals' measured values and 50% above polycrystals', and one in ten was off by a factor of 2."}, "notes": ["The conductivity is a mean over directions, for the perfect lattice as it is at 0 K, whether or not that survives to this temperature.", "The force constants were fitted to the forces in 50 randomly displaced supercells, with Born charges found by perturbation theory with r²SCAN.", "The strongest bonds set the cubic forces' share, which says little of a loosely held atom.", "The carriers' medians are weighted by the heat that each mode carries, and that of the free path needn't be the product of the other two. These medians follow whichever modes still carry the heat, so more scattering can raise them.", "Branches are counted from the lowest at each wavevector.", "The phonons' mesh has 225 wavevectors, and a listed mode's share of the heat is that of all its equivalent wavevectors together. The modes nearest Γ also stand for the longer waves that the mesh misses, so their shares, and those of the lowest frequencies, depend on the mesh.", "Tunnelling between branches is in the conductivity, and is left out of the shares of the heat and of the medians.", "The grains' walls are taken to scatter every phonon. The values by axis within one grain have the bulk crystal's tunnelling.", "Wavevectors q are in the reciprocal axes of the conventional cell.", "The vibrations are calculated without spin–orbit coupling, which can shift them with such heavy atoms.", "The remaining notes are on the crystal's structure and ground state.", "With spin–orbit coupling a gap in r²SCAN is usually too narrow, so it needn't be nearer the real one than the gap without."], "structure": {"cell": {"a": 8.798, "c": 5.87}, "sites": [["Bi", "6c", 0.0491, 0.3466, 0], ["B", "2a", 0, 0, 0.1851], ["Te", "2b", "1/3", "2/3", 0.5275], ["O", "6c", 0.079, 0.1799, 0.6798], ["O", "6c", 0.1249, 0.5842, 0.7161], ["O", "6c", 0.2141, 0.7538, 0.3395]], "relaxed_in": "r²SCAN", "starting_structure": "a measured one from the Crystallography Open Database"}, "values": {"conductivity_W_per_m_K": 2.2, "conductivity_by_axis_W_per_m_K": {"a": 2.0, "b": 2.0, "c": 2.5}, "isotopically_pure_conductivity_W_per_m_K": 2.2, "conductivity_in_100_nm_grains_W_per_m_K": 1.6, "conductivity_by_axis_within_one_100_nm_grain_W_per_m_K": {"a": 1.4, "b": 1.4, "c": 1.9}, "frequency_below_which_heat_is_carried_in_100_nm_grains_cm-1": {"50%": 40, "90%": 158}, "percent_of_heat_by_the_lowest_three_branches_in_100_nm_grains": 69, "lattice_thermal_diffusivity_mm2_per_s": 0.98, "isochoric_heat_capacity_MJ_per_m3_K": 2.21, "heat_carriers": {"median_free_path_nm": 38, "median_speed_km_per_s": 2.0, "median_lifetime_ps": 15, "percent_of_heat_capacity_that_carries_half_the_heat": 0.51}, "frequency_below_which_heat_is_carried_cm-1": {"50%": 34, "90%": 100}, "percent_of_heat_by_frequency_cm-1": {"0 to 25": 32, "25 to 50": 42, "50 to 75": 13, "75 to 100": 4, "100 to 125": 2, "125 to 150": 1, "150 to 175": 1, "175 to 200": 1, "200 to 225": 1, "225 to 250": 0, "over 250": 5}, "percent_of_heat_by_branch": {"1": 26, "2": 29, "3": 23, "4": 2, "5": 2, "6": 2, "7 to 84": 16}, "modes_that_carry_the_most_heat": [{"branch": 3, "at": "q = (1/5, 0, 0)", "equivalent_wavevectors": 6, "frequency_cm-1": 34, "speed_km_per_s": 3.5, "lifetime_ps": 27, "percent_of_heat": 10.3}, {"branch": 2, "at": "q = (1/5, 0, 0)", "equivalent_wavevectors": 6, "frequency_cm-1": 21, "speed_km_per_s": 2.3, "lifetime_ps": 48, "percent_of_heat": 7.8}, {"branch": 1, "at": "q = (1/5, 0, 1/9)", "equivalent_wavevectors": 12, "frequency_cm-1": 22, "speed_km_per_s": 2.0, "lifetime_ps": 38, "percent_of_heat": 7.6}, {"branch": 2, "at": "q = (1/5, 0, 1/9)", "equivalent_wavevectors": 12, "frequency_cm-1": 25, "speed_km_per_s": 2.2, "lifetime_ps": 28, "percent_of_heat": 6.7}, {"branch": 3, "at": "q = (1/5, 0, 1/9)", "equivalent_wavevectors": 12, "frequency_cm-1": 40, "speed_km_per_s": 3.0, "lifetime_ps": 14, "percent_of_heat": 5.9}, {"branch": 3, "at": "q = (0, 0, 1/9)", "equivalent_wavevectors": 2, "frequency_cm-1": 24, "speed_km_per_s": 3.7, "lifetime_ps": 31, "percent_of_heat": 3.1}, {"branch": 1, "at": "q = (1/5, 0, 2/9)", "equivalent_wavevectors": 12, "frequency_cm-1": 30, "speed_km_per_s": 1.8, "lifetime_ps": 23, "percent_of_heat": 2.8}, {"branch": 1, "at": "q = (1/5, 0, 0)", "equivalent_wavevectors": 6, "frequency_cm-1": 18, "speed_km_per_s": 1.8, "lifetime_ps": 27, "percent_of_heat": 2.6}], "heat_capacity_weighted_anharmonic_linewidth_percent_of_frequency": 2.5, "cubic_forces_at_classical_thermal_displacements_percent_of_harmonic": 13, "four_phonon_percent_of_heat_carrying_phonons_scattering": 8, "tunnelling_percent_of_conductivity": 17}, "ground_state": {"method": "r²SCAN", "program": "dft", "energy_above_hull_meV_per_atom": 0, "magnetic_order": "none"}, "notes_on_the_results": {"notes": ["The conductivity would be 7% higher without four-phonon scattering, and unchanged in the relaxation-time approximation.", "Our own correction for the longest sound waves, which phono3py's mesh samples poorly, gives 16% of the conductivity.", "Tunnelling isn't calculated again for the mean values without four-phonon scattering, with one isotope of each element and in grains, but is held at 0.38 W/(m K).", "By the fitted force constants, the lowest optical mode at Γ is 64 cm⁻¹, moving the atoms mostly perpendicular to c, with 90% of its kinetic energy on Bi; and the lowest mode of the waves that double the cell, at M, is 36 cm⁻¹, moving the atoms mostly along c, with 78% of its kinetic energy on Bi and 16% on O. Under 40 cm⁻¹ the fit can be off by tens of cm⁻¹, and can hide a weak instability.", "A separate calculation of its harmonic spectrum, by frozen waves, found no imaginary mode at its own wavevectors.", "The remaining notes are on the crystal's structure and ground state.", "Without spin–orbit coupling, a wide gap in r²SCAN of an oxide of Bi is typically within about 10% of the measured edge of absorption."]}, "run_times": {"this_property": ["Drawing of randomly displaced supercells: 2 s on 4 vCPUs (AMD EPYC).", "r²SCAN single point, 54 runs: from 13 s (84 atoms, 4 k-points) to 68 s (140 atoms, 6 k-points) on 16 vCPUs, summing to 27 min.", "r²SCAN DFPT permittivity and Born charges with their ground state (28 atoms, 36 k-points, further k-points of its own for the field's response): 35 s on 16 vCPUs (AMD EPYC).", "phono3py and FourPhonon, phonon Boltzmann transport with three-phonon scattering and randomly sampled four-phonon processes, after a fit of force constants to given forces (28 atoms, 225 three-phonon q-points): 5.0 min on 16 vCPUs (Intel Xeon).", "Together these used 8.7 vCPU-hours."]}}